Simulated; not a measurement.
{"formula": "ScRh3C", "space_group": "Pm-3m", "property": "optical response and colour of a metal", "method": {"name": "r²SCAN", "program": "dft", "known_error": "In our tests on 21 metals, its reflectance near 633 nm missed the measured one by 4 percentage points in the median, but by 19 to 28 in copper, TiN and AuAl₂, and in an earlier test by 38 in VN."}, "notes": ["The spectrum is that of independent particles, without local fields or spin–orbit coupling. The free electrons' damping isn't calculated, but taken as 0.1 eV. The transitions between bands are smeared by 0.1 eV, and their lifetimes, which would smooth peaks and dips, are left out.", "A reflectance is a flat surface's at normal incidence, and the colour is that of its mirror reflection in daylight. They and ε are means over polarisations. The film is free-standing and has that mean ε, and the sunlight is AM1.5G. The sphere is far smaller than the wavelength, and a value for a range is a mean over photon energy. The dip is the lowest clear local minimum from 390 to 750 nm, and its place is only rough."], "caution": "Some of these results are doubtful; see the notes after them.", "structure": {"cell": {"a": 4.069}, "sites": [["Sc", "1a", 0, 0, 0], ["Rh", "3c", 0, 0.5, 0.5], ["C", "1b", 0.5, 0.5, 0.5]], "relaxed_in": "r²SCAN", "starting_structure": "a calculated one from the Materials Project"}, "values": {"unscreened_plasma_energy_of_free_electrons_eV": null, "lowest_plasmon_eV": null, "interband_onset_eV": null, "reflectance_percent": {"450 nm": 51, "550 nm": 58, "633 nm": 54, "650 nm": 53}, "permittivity_at_633_nm": {"ε1": 20, "ε2": 27}, "dip_in_reflectance": {"wavelength_nm": 390, "reflectance_percent": 48}, "interband_ε2": {"0.5 eV": 20, "0.75 eV": 33, "1 eV": 38, "1.25 eV": 29, "1.5 eV": 18, "2 eV": 28, "3 eV": 18, "5 eV": 7.0}, "colour_CIELAB": {"L*": 80, "a*": -6, "b*": 4, "C*": 7}, "sunlight_absorbed_by_an_opaque_piece_percent": 46, "daylight_through_a_10_nm_film_percent": 13, "absorption_of_a_small_sphere_in_water_um2_per_um3": {"400 to 700 nm": 9.5, "700 to 1350 nm": 3.5}, "mean_interband_ε2_from_800_to_2500_nm": 30}, "ground_state": {"method": "r²SCAN", "program": "dft", "energy_above_hull_meV_per_atom": 75, "magnetic_order": "none"}, "notes_on_the_results": {"notes": ["In this method it is a semimetal, whose few free carriers depend on how the Fermi level is smeared. Their plasma energy comes out about 1.1 eV, which is too rough to count as a value, and the plasmon gets none either.", "Up to 8 eV, the mean ε₂ of the transitions between bands has local peaks of 43 at 1.1 eV, 33 at 2.3 eV and 23 at 3.4 eV. It is already over 1 at 0.3 eV, the lowest energy that is looked at, so no onset is given.", "Between 0.5 and 5 eV, a small sphere of it in water absorbs with its most prominent peak at 1.37 eV, where its cross-section for each volume is 4.8 μm² per μm³ and ε is 10 + 21i. By 5 eV that cross-section has risen further, to 76. The sphere's plasmon needs ε₁ near −3.5 and a small ε₂."]}, "run_times": {"this_property": ["r²SCAN single point with independent-particle optics (5 atoms, 864 k-points, 42 empty bands): 52 s on 4 vCPUs (AMD EPYC)."]}}